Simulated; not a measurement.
{"formula": "C9H8O4", "space_group": "P-1", "property": "spin–orbit splittings at the band edges", "method": {"name": "r²SCAN with spin–orbit coupling", "program": "dft", "known_error": "In our tests on 11 semiconductors with no atom heavier than tellurium, r²SCAN's split-off energies were typically 5% under the measured ones (in Carrier and Wei, arXiv:cond-mat/0403409), while its gaps are usually too narrow, and its spin splittings have had only one test against measurement (Sakano et al., arXiv:1205.3005)."}, "notes": ["The bands, and so the gap, were made self-consistent with spin–orbit coupling, with no atom moved.", "The crystal has an inversion, which with time reversal keeps every level twofold, so no band's spins are split.", "Coordinates of k are in the reciprocal axes of the conventional cell.", "The remaining notes are on the crystal's structure and ground state.", "In a crystal of molecules, the gap in r²SCAN+rVV10 was typically 35 to 45% narrower than by G₀W₀ in our tests."], "values": {"r²SCAN_gap_without_the_coupling_eV": 3.66, "r²SCAN_gap_with_the_coupling_eV": 3.66, "valence_top_at": "Γ", "conduction_bottom_at": "zone-boundary point k = (0.5, 0, 0.5)", "valence_spin_splitting_meV": 0, "valence_spin_splitting_coefficient_α_eV_Å": 0, "conduction_spin_splitting_meV": 0, "conduction_spin_splitting_coefficient_α_eV_Å": 0}, "structure": {"cell": {"a": 6.366, "b": 7.319, "c": 9.21, "alpha": 89.33, "beta": 86.67, "gamma": 67.57}, "sites": [["C", "2i", 0.0313, 0.4101, 0.2411], ["C", "2i", 0.0479, 0.2974, 0.8811], ["C", "2i", 0.1275, 0.7785, 0.3348], ["C", "2i", 0.1748, 0.6567, 0.1918], ["C", "2i", 0.264, 0.8951, 0.3164], ["C", "2i", 0.2595, 0.4323, 0.2121], ["C", "2i", 0.3706, 0.8526, 0.1824], ["C", "2i", 0.3629, 0.7789, 0.7036], ["C", "2i", 0.4252, 0.3483, 0.3267], ["H", "2i", 0.0308, 0.5623, 0.6456], ["H", "2i", 0.0344, 0.2689, 0.204], ["H", "2i", 0.2749, 0.9996, 0.3943], ["H", "2i", 0.244, 0.8373, 0.6193], ["H", "2i", 0.3359, 0.3653, 0.1064], ["H", "2i", 0.3014, 0.8269, 0.8147], ["H", "2i", 0.3647, 0.3949, 0.4384], ["H", "2i", 0.4868, 0.9101, 0.1274], ["O", "2i", 0.0018, 0.2321, 0.565], ["O", "2i", 0.128, 0.4376, 0.8469], ["O", "2i", 0.1453, 0.1575, 0.9554], ["O", "2i", 0.3279, 0.7179, 0.1049]], "relaxed_in": "r²SCAN+rVV10", "starting_structure": "a measured one from the Crystallography Open Database"}, "ground_state": {"method": "r²SCAN+rVV10", "program": "dft", "energy_above_hull_meV_per_atom": 311, "magnetic_order": "none"}, "notes_on_the_results": {"notes": ["Without the coupling, neither edge is a threefold level that lies clear of the other bands, so no split-off energy is given.", "The remaining notes are on the crystal's structure and ground state.", "Its volume ends 6% smaller than in the measured structure from which it began. The calculation leaves out thermal and zero-point expansion."]}, "run_times": {"this_property": ["r²SCAN single point, 2 runs (42 atoms): 6 s (24 k-points) and 12 s (120 k-points) on 16 vCPUs (Intel Xeon).", "r²SCAN single point with band energies, 2 runs (42 atoms, 24 k-points): 15 s (bands at 46 k-points) and 18 s (bands at 106 k-points) on 16 vCPUs (Intel Xeon).", "r²SCAN+SOC single point with band energies (42 atoms, 24 k-points, with a search for the band edges over many further k-points): 24 s on 16 vCPUs (Intel Xeon).", "Together these used 20 vCPU-minutes."]}}